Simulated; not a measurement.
{"material": "amorphous Sb₁₆Se₅₀Te₃₄", "nominal_atomic_percent": {"Sb": 16.0, "Se": 50.0, "Te": 34.0}, "how_its_cells_were_made": "A learned potential (a NEP) cooled 6 melts of about 100 atoms (starting temperature 1200 K) at 0.7 K/ps, under 0.3 GPa, and another, PET-MAD, annealed them. VASP, in r²SCAN+rVV10 without spin, then relaxed each glass's atoms and volume at 0 K. The melts were cooled under a load, which was chosen to bring six trial glasses near their measured densities. So fast a quench leaves more disorder than a real glass has, and the composition may really crystallise or unmix.", "cell": "Number 4 of 6. One cell's values scatter about the glass's.", "atoms_in_the_cell": {"Sb": 16, "Se": 50, "Te": 34}, "structure": {"method": "A learned potential's quench, last relaxed in r²SCAN+rVV10 by our DFT code.", "cubic_cell_side_angstrom": 14.692, "positions_angstrom": {"Sb": [[1.66, 5.48, 8.34], [9.94, 5.37, 5.01], [13.13, 14.46, 9.74], [5.71, 10.12, 5.74], [1.17, 2.64, 10.85], [2.77, 3.57, 3.28], [7.49, 4.07, 12.18], [2.88, 4.19, 14.07], [13.71, 5.8, 1.27], [6.94, 14.11, 10.5], [10.55, 2.94, 8.94], [9.67, 11.26, 6.23], [6.49, 5.68, 0.87], [12.65, 10.15, 8.64], [13.01, 6.65, 7.22], [7.79, 10.07, 9.28]], "Se": [[2.66, 6.01, 10.75], [11.32, 4.99, 0.41], [4.31, 14.06, 10.47], [14.66, 8.59, 7.83], [14.53, 5.08, 12.99], [2.52, 12.57, 7.68], [0.02, 5.46, 5.55], [6.22, 2.0, 8.54], [11.01, 12.34, 2.82], [9.49, 2.46, 11.34], [12.42, 0.64, 0.91], [5.26, 0.07, 14.0], [6.43, 13.47, 0.88], [11.04, 14.38, 6.7], [7.07, 0.89, 12.7], [13.49, 8.15, 0.17], [4.11, 9.07, 7.53], [9.94, 0.44, 8.67], [8.06, 9.12, 6.72], [11.89, 3.59, 6.22], [13.01, 2.33, 9.66], [12.2, 14.01, 12.15], [9.62, 3.75, 3.06], [8.26, 7.63, 14.49], [11.76, 9.73, 6.22], [2.08, 6.51, 2.5], [2.97, 0.8, 3.49], [2.93, 11.77, 1.93], [3.81, 11.34, 13.11], [7.64, 13.78, 6.02], [5.2, 5.67, 13.25], [11.24, 8.17, 9.61], [6.26, 11.95, 8.21], [6.99, 11.84, 11.87], [4.44, 3.83, 5.21], [3.29, 2.2, 12.42], [0.88, 2.52, 0.73], [8.4, 7.31, 3.45], [9.77, 11.67, 8.98], [7.84, 4.28, 6.22], [0.93, 0.04, 10.61], [13.75, 12.56, 5.85], [9.34, 11.94, 12.15], [8.19, 3.84, 14.69], [14.66, 1.48, 4.4], [1.23, 10.15, 10.43], [2.16, 2.95, 8.4], [13.91, 5.38, 9.32], [4.52, 3.42, 1.3], [12.39, 6.64, 3.46]], "Te": [[12.14, 8.16, 12.14], [0.67, 10.51, 5.13], [14.03, 0.65, 13.46], [6.99, 0.81, 2.6], [6.83, 3.65, 3.94], [9.47, 0.44, 4.76], [0.3, 14.67, 6.44], [3.0, 11.99, 4.52], [10.08, 0.75, 0.1], [4.24, 0.18, 8.02], [12.15, 4.29, 12.75], [0.47, 12.34, 1.54], [1.66, 8.12, 13.97], [0.45, 7.42, 11.46], [7.02, 9.67, 0.69], [5.44, 14.51, 4.66], [2.17, 0.32, 1.08], [12.23, 2.32, 4.04], [14.38, 9.79, 2.56], [10.5, 7.69, 1.98], [8.54, 6.66, 11.51], [9.48, 12.58, 0.05], [4.23, 8.72, 13.07], [5.15, 3.79, 10.0], [1.99, 7.07, 4.96], [11.96, 11.41, 0.35], [3.91, 11.11, 9.24], [9.64, 10.27, 3.34], [4.72, 8.43, 1.69], [5.63, 6.25, 8.8], [8.4, 6.06, 8.8], [12.54, 11.02, 12.13], [1.32, 11.45, 12.6], [5.36, 7.63, 4.37]]}}, "density": {"method": "The volume that VASP's r²SCAN+rVV10 gave after the learned potential's quench.", "known_error": "It was about 4% under the measured density in 32 chalcogenide glasses and films.", "g_per_cm3": 5.36}, "thermal_conductivity": {"method": "Calculated by the harmonic theory of Allen and Feldman, in r²SCAN+rVV10 without spin, by our plane-wave PAW DFT code. That relaxed the cell's atoms again at its volume, to 0.003 eV/Å, and found its force constants by perturbation theory, at 300 eV and Γ. They were interpolated to 4×4×4 wavevectors. The long-ranged forces of the Born charges are left out in this cell, where the filled and empty levels at that k-point, which may be a defect's, lie within 0.5 eV, and the levels there are smeared by 0.05 eV. A mode's diffusivity sums its couplings to the others by the heat flux, and we gave that sum's delta function a Gaussian's standard deviation of 0.3 meV, which is four spacings of the lower half of the modes. The modes have Bose–Einstein statistics, and the structure is frozen at every temperature. Anharmonicity, the long free paths of sound waves, any electrons' heat and a film's interfaces are left out.", "known_error": "It usually reads low, and it failed its check on changes. For about 35 chalcogenide glasses and films at room temperature, it gave a median of about 0.75 of the measured value, and 0.6 to 1.15 for eight in ten. Most bulk selenides read about 0.7, as did Ge₂Sb₂Te₅, the best-measured film, while one laboratory's films and two Te-rich glasses mostly read high. It followed the changes among bulk Ge–Ga–Se glasses, but among like tellurides it did worse than assuming none. Other temperatures are unchecked, and many such glasses soften or crystallise below 600 K.", "cautions": ["Some of these results are doubtful; see the notes after them."], "at_300_k_w_per_m_k": 0.16, "along_x_y_and_z_at_300_k_w_per_m_k": [0.175, 0.144, 0.161], "by_temperature_w_per_m_k": {"100 K": 0.149, "150 K": 0.156, "200 K": 0.158, "250 K": 0.159, "300 K": 0.16, "400 K": 0.161, "500 K": 0.161, "600 K": 0.161}, "notes_on_the_results": {"cautions": ["In this cell, some interpolated modes away from Γ are imaginary, and are left out."]}}, "run_times": ["r²SCAN+rVV10 relaxation, perturbation theory and Allen–Feldman sums in our DFT code (100 atoms): 1,271 s on 16 vCPUs (AMD EPYC)."]}